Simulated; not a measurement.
{"formula": "C24H24N10O8Zn", "space_group": "P-1", "property": "refractive index and optical absorption", "method": {"name": "r²SCAN+rVV10 by independent particles, moved to HSE06's gap, without excitons, local fields, phonons or spin–orbit coupling", "program": "dft", "known_error": "In our tests on three crystals of molecules or rare-gas atoms the refractive index was 6 to 9% too high, partly because their relaxed cells are denser than the measured ones."}, "notes": ["Local fields, which are strong in a molecule or a molecular ion, would lower the index most along its bonds, and can halve the birefringence, though they hardly changed a carbonate's.", "The onsets rest on HSE06's gap, which is too narrow in such crystals, and leave out excitons, which lower a real edge and so take back much of that error, or reverse it. In our two tests, that gap lay 0.3 and 0.4 eV above the measured edge of absorption.", "Coordinates of k are in the reciprocal axes of the conventional cell.", "The remaining notes are on the crystal's structure and ground state.", "In a crystal of molecules, the gap in r²SCAN+rVV10 was typically 35 to 45% narrower than by G₀W₀ in our tests."], "values": {"refractive_index_at_long_wavelengths": 1.85, "electronic_permittivity": 3.49, "refractive_index_at_589_nm": 1.95, "refractive_index_at_589_nm_by_polarisation": {"at 43° from b": 1.6, "at 44° from a": 1.86, "at 47° from a": 2.37}, "birefringence_at_long_wavelengths": 0.594, "birefringence_at_589_nm": 0.772, "abbe_number": 11, "onset_of_direct_absorption_at_1_per_μm_eV": 3.37, "onset_above_band_gap_eV": 0.19, "onset_of_direct_absorption_at_10_per_μm_eV": 3.5, "direct_absorption_at_589_nm_per_μm": 0, "efficiency_of_an_ideal_solar_cell_0.5_μm_thick_by_direct_absorption_percent": 1.8}, "structure": {"cell": {"a": 7.723, "b": 8.321, "c": 11.499, "alpha": 83.25, "beta": 71.72, "gamma": 64.91}, "sites": [["Zn", "1a", 0, 0, 0], ["C", "2i", 0.0273, 0.2378, 0.5093], ["C", "2i", 0.0625, 0.427, 0.1842], ["C", "2i", 0.0463, 0.1256, 0.6087], ["C", "2i", 0.1205, 0.4517, 0.8314], ["C", "2i", 0.1265, 0.298, 0.8967], ["C", "2i", 0.171, 0.3037, 0.4573], ["C", "2i", 0.2074, 0.6245, 0.0765], ["C", "2i", 0.2285, 0.4658, 0.1369], ["C", "2i", 0.3034, 0.4783, 0.7772], ["C", "2i", 0.3305, 0.256, 0.5058], ["C", "2i", 0.3354, 0.1441, 0.6063], ["C", "2i", 0.5046, 0.6926, 0.5478], ["O", "2i", 0.1384, 0.0289, 0.1315], ["O", "2i", 0.2653, 0.8914, 0.8582], ["O", "2i", 0.3707, 0.016, 0.2044], ["O", "2i", 0.4501, 0.8568, 0.0439], ["N", "2i", 0.0328, 0.7412, 0.0606], ["N", "2i", 0.1979, 0.0798, 0.6564], ["N", "2i", 0.3156, 0.5791, 0.684], ["N", "2i", 0.3223, 0.9663, 0.1259], ["N", "2i", 0.4955, 0.5962, 0.6436], ["H", "2i", 0.0613, 0.9312, 0.348], ["H", "2i", 0.0729, 0.3037, 0.2304], ["H", "2i", 0.0971, 0.7267, 0.5276], ["H", "2i", 0.1635, 0.3904, 0.3795], ["H", "2i", 0.2401, 0.9517, 0.7804], ["H", "2i", 0.2654, 0.203, 0.9122], ["H", "2i", 0.3317, 0.6628, 0.0399], ["H", "2i", 0.3725, 0.3759, 0.1479], ["H", "2i", 0.3757, 0.9098, 0.8684], ["H", "2i", 0.3821, 0.7447, 0.5065], ["H", "2i", 0.4295, 0.408, 0.8146], ["H", "2i", 0.4565, 0.1036, 0.6475]], "relaxed_in": "r²SCAN+rVV10", "starting_structure": "a measured one from the Crystallography Open Database"}, "ground_state": {"method": "r²SCAN+rVV10", "program": "dft", "energy_above_hull_meV_per_atom": 366, "magnetic_order": "none"}, "notes_on_the_results": {"notes": ["Every transition is moved up by 0.90 eV, which makes the least direct gap 3.30 eV, as in HSE06. The band gap in HSE06 is 3.19 eV, and without phonons nothing is absorbed between the two.", "The transition across r²SCAN+rVV10's least direct gap, at the zone-boundary point k = (0.5, 0, 0), is forbidden or nearly so: its Kane energy 2|p|²/m is under 0.01 eV. The first transition at that point whose mean Kane energy is 1 eV or more lies 0.23 eV higher.", "Some polarisation reaches 1 per μm at 3.35 eV, and at 4.47 eV all of them do, a spread of 1.12 eV. The first polarisation lies at 55° from c and the last at 37° from b, 80° apart.", "Up to 10 eV, the mean ε₂, smoothed by 0.1 eV, has peaks of 5.4 at 3.6 eV, 1.5 at 5.0 eV and 4.4 at 6.5 eV.", "The mean indices, the absorption, its onsets and the efficiency are from n and k averaged over the three principal polarisations, whose permittivities are the eigenvalues of the complex tensor. The electronic permittivity is the mean of those eigenvalues in the static limit, and so needn't be the mean index squared.", "Sunlight (AM1.5G) offers 1.1 mA/cm² above the band gap of 3.19 eV, of which a film 500 nm thick on a mirror, with no reflection at its front, absorbs 0.7 by direct transitions. With only the radiative loss of a perfect absorber with that gap, a film's efficiency would be 1.8%.", "The remaining notes are on the crystal's structure and ground state.", "Its volume ends 8% smaller than in the measured structure from which it began. The calculation leaves out thermal and zero-point expansion."]}, "run_times": {"this_property": ["HSE06 single point with band energies (67 atoms, 18 k-points, bands at 6 k-points): 32 s on 32 vCPUs (Intel Xeon).", "r²SCAN+rVV10 single point with independent-particle optics (67 atoms, 32 k-points, 16-point k-mesh for the optics, 272 bands, k·p interpolation between the k-points): 63 s on 16 vCPUs (Intel Xeon).", "r²SCAN+rVV10 single point with independent-particle optics (67 atoms, 32 k-points, 1 k-point for the optics, 86 empty bands): 64 s on 16 vCPUs (Intel Xeon).", "Together these used 51 vCPU-minutes."]}}